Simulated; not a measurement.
{"formula": "K2SnSe3", "space_group": "P-1", "property": "lattice thermal conductivity", "of": {"temperature_K": 600}, "method": {"name": "the phonons' Boltzmann equation with three-phonon, four-phonon and isotope scattering, and wave-like tunnelling between branches, on forces from r²SCAN+rVV10", "program": "The DFT code, phono3py 4.13 and FourPhonon 1.3, with our own scripts for the force constants", "known_error": "In our tests near 300 K, some in PBEsol, crystals that were too anharmonic for this method or had imaginary modes came out at 0.3 to 4 times the measured value."}, "notes": ["The crystal is taken as perfectly ordered, and any mixing of its elements on one kind of site, as in a solid solution, would usually lower the conductivity, and greatly if their masses differ widely.", "An element's sites are numbered in the order in which the structure lists them.", "Wavevectors q are in the reciprocal axes of the conventional cell.", "The values leave out spin–orbit coupling.", "The remaining notes are on the crystal's structure and ground state.", "A real form can lie above another if it is made at high pressure or temperature. DFT can also misrank two forms, as r²SCAN puts rutile above anatase, and hcp Co above bcc.", "The gap in r²SCAN+rVV10 is typically 20 to 30% too narrow, by our tests."], "caution": "Some of these results are doubtful; see the notes after them.", "structure": {"cell": {"a": 6.83, "b": 7.545, "c": 8.573, "alpha": 75.65, "beta": 75.42, "gamma": 67.86}, "sites": [["K", "2i", 0.1094, 0.2087, 0.1071], ["K", "2i", 0.3673, 0.5247, 0.3121], ["Sn", "2i", 0.3464, 0.065, 0.6908], ["Se", "2i", 0.1438, 0.4097, 0.7123], ["Se", "2i", 0.2698, 0.9448, 0.4578], ["Se", "2i", 0.3616, 0.8067, 0.9356]], "relaxed_in": "r²SCAN+rVV10", "starting_structure": "a calculated one from the Materials Project"}, "values": {"conductivity_W_per_m_K": null}, "ground_state": {"method": "r²SCAN+rVV10", "program": "dft", "energy_above_hull_meV_per_atom": 8, "magnetic_order": "none"}, "notes_on_the_results": {"notes": ["The conductivity isn't settled, since in displacements as large as thermal motion's at 600 K the cubic forces are 32.1% of the harmonic ones, and we trust force constants of the lattice at rest only up to 30%. The fitted force constants give no imaginary phonon.", "Its phonons' widths are on average 12.4% of their frequencies, where we trust this perturbation theory only up to 8%. Without four-phonon scattering, whose calculated rates are unsure once they are so high, the mean width would be 7.3%. The solution itself came to 0.37 W/(m K), as a mean over directions. That and the figures below may be far off, and count as no values. In our tests, crystals that were too anharmonic mostly came out at 0.4 to 0.9 times their measured conductivities, but CuI at 4 times. The force constants were fitted to the forces in 142 randomly displaced supercells, with Born charges found by perturbation theory with r²SCAN.", "By direction, the solution came to 0.35 W/(m K) along a, 0.35 along b and 0.41 along c, and its principal values are 0.30, 0.34 and 0.48. The lowest lies 33° from the normal to a and c.", "The heat capacity is 1.26 MJ/(m³ K). In displacements as large as classical thermal motion's, the cubic forces are 32% of the harmonic ones. The strongest bonds set that figure, which says little of a loosely held atom. Over all the modes, most of which carry little heat, the phonons' widths are on average 12.4% of their frequencies, and would be 7.3% without four-phonon scattering. Four-phonon collisions make 23% of the scattering of those that carry the heat.", "Half of the heat is carried by phonons below 24 cm⁻¹, and nine tenths below 78, in a spectrum that reaches 285 and whose widest gap runs from 145 to 177. Half is carried by free paths of over 4.8 nm, in modes that hold 1.1% of the heat capacity. Half is carried by phonons that are faster than 1.4 km/s, and half by those that live longer than 2.8 ps. These medians follow whichever modes still carry the heat, so more scattering can raise them.", "By frequency, in steps of 20 cm⁻¹ from zero, the shares of the heat are 40, 35, 10, 5, 2, 2 and 1%, with 5% above 140. By branch, counted from the lowest at each wavevector, the first 6 carry 31, 24, 19, 3, 3 and 2%, and the other 30 together 17%.", "These are the 8 modes with the largest shares of the heat on this mesh of 891 wavevectors, each with its number of equivalent wavevectors, its frequency, speed and lifetime, and their joint share: branch 1 at q = (0, 1/9, 0), ×2, 6 cm⁻¹, 1.4 km/s, 57 ps, 2.3%; branch 1 at q = (0, 0, 1/9), ×2, 6 cm⁻¹, 1.4 km/s, 67 ps, 2.3%; branch 1 at q = (1/11, 0, 0), ×2, 5 cm⁻¹, 1.2 km/s, 61 ps, 1.7%; branch 2 at q = (0, 0, 1/9), ×2, 8 cm⁻¹, 2.4 km/s, 16 ps, 1.6%; branch 3 at q = (0, 1/9, 0), ×2, 16 cm⁻¹, 3.1 km/s, 7.6 ps, 1.6%; branch 3 at q = (1/11, 1/9, 1/9), ×2, 17 cm⁻¹, 3.0 km/s, 7.7 ps, 1.4%; branch 2 at q = (1/11, 0, 0), ×2, 8 cm⁻¹, 2.3 km/s, 12 ps, 1.2%; branch 3 at q = (1/11, 0, 0), ×2, 15 cm⁻¹, 3.1 km/s, 6.6 ps, 1.2%. The modes nearest Γ also stand for the longer waves that the mesh misses, so their shares, and those of the lowest frequencies, depend on the mesh. The four-phonon rates are sampled at random, so the lifetime and share of a mode that is scattered mostly that way can be far off.", "It would be 21% higher without four-phonon scattering, the same with one isotope of each element, and the same by relaxation times. Tunnelling between modes gives 40% of it, or 0.15 W/(m K), which is left out of the shares of the heat above. Our own correction for the longest sound waves, which phono3py's mesh samples poorly, gives 7% of the conductivity. In grains of 100 nm, whose walls scatter every phonon, it is 0.35 W/(m K), or 95% as much. That includes 0.15 W/(m K) of tunnelling, which was calculated again with the walls' scattering added to the modes' widths. Of the heat in those grains, tunnelling aside, half is carried below 25 cm⁻¹ and nine tenths below 84, and the lowest three branches carry 71%. With tunnelling, the conductivity within such a grain is 0.33 W/(m K) along a, 0.33 along b and 0.38 along c. Tunnelling isn't calculated again for the mean values without four-phonon scattering and with one isotope of each element, but is held at 0.15 W/(m K).", "By the fitted force constants, the lowest optical mode at Γ is 37 cm⁻¹, with 61% of its kinetic energy on Se (40% on Se3 and 16% on Se2), 23% on K (22% on K1) and 16% on Sn; and the lowest mode of the waves that double the cell, at q = (1/2, 0, 1/2), is 22 cm⁻¹, with 54% of its kinetic energy on Se (24% on Se2 and 16% on Se1), 34% on Sn and 12% on K. Under 40 cm⁻¹ the fit can be off by tens of cm⁻¹, and can hide a weak instability. A mode can be low because its atoms are heavy, so these shares needn't show which atom is held most loosely.", "At 600 K its phonons are strongly damped. Heat then also shifts their frequencies, which is left out, and can change the value by a third or more.", "A separate calculation of its harmonic spectrum, by frozen waves, found no imaginary mode at its own wavevectors.", "The remaining notes are on the crystal's structure and ground state.", "The crystal lies 8 meV per atom above another structure of this formula, one built by analogy with a form of K₂SnTe₃, in space group Cmce."]}, "run_times": {"this_property": ["Drawing of randomly displaced supercells: 2 s on 4 vCPUs (AMD EPYC).", "r²SCAN+rVV10 single point, 134 runs: from 10 s (48 atoms, 4 k-points) to 29 s (60 atoms, 2×2×2 k-mesh) on 16 vCPUs, summing to 36 min.", "r²SCAN+rVV10 single point, 12 runs (36 atoms, 4 k-points): 18 to 61 s each on 4 vCPUs, summing to 6.1 min.", "r²SCAN DFPT permittivity and Born charges with their ground state (12 atoms, 48 k-points, further k-points of its own for the field's response): 34 s on 16 vCPUs (AMD EPYC).", "phono3py and FourPhonon, phonon Boltzmann transport with three-phonon scattering and randomly sampled four-phonon processes, after a fit of force constants to given forces (12 atoms, 891 three-phonon q-points): 9.8 min on 16 vCPUs (Intel Xeon).", "Together these used 13 vCPU-hours."]}}